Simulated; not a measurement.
{"formula": "SrRuZn3", "space_group": "Pm-3m", "property": "optical response and colour of a metal", "method": {"name": "r²SCAN", "program": "dft", "known_error": "In our tests on 21 metals, its reflectance near 633 nm missed the measured one by 4 percentage points in the median, but by 19 to 28 in copper, TiN and AuAl₂, and in an earlier test by 38 in VN."}, "notes": ["The spectrum is that of independent particles, without local fields or spin–orbit coupling. The free electrons' damping isn't calculated, but taken as 0.1 eV. The transitions between bands are smeared by 0.1 eV, and their lifetimes, which would smooth peaks and dips, are left out.", "A reflectance is a flat surface's at normal incidence, and the colour is that of its mirror reflection in daylight. They and ε are means over polarisations. The film is free-standing and has that mean ε, and the sunlight is AM1.5G. The sphere is far smaller than the wavelength, and a value for a range is a mean over photon energy. The dip is the lowest clear local minimum from 390 to 750 nm, and its place is only rough.", "The lowest plasmon is taken as the first energy at which ε₁ rises through zero with an ε₂ under 2, or under 5 if that zero is sharp. The strongest peak of energy loss can lie far higher. Over 8 eV ε₁ often grazes zero, so the plasmon can be many eV wide, and another zero could have counted. Its energy hasn't been tested against measurement."], "structure": {"cell": {"a": 4.791}, "sites": [["Sr", "1a", 0, 0, 0], ["Ru", "1b", 0.5, 0.5, 0.5], ["Zn", "3c", 0, 0.5, 0.5]], "relaxed_in": "r²SCAN", "starting_structure": "a calculated one from the Alexandria database"}, "values": {"unscreened_plasma_energy_of_free_electrons_eV": 4.09, "lowest_plasmon_eV": 12.34, "interband_onset_eV": null, "reflectance_percent": {"450 nm": 44, "550 nm": 29, "633 nm": 20, "650 nm": 21}, "permittivity_at_633_nm": {"ε1": 2.0, "ε2": 3.9}, "dip_in_reflectance": {"wavelength_nm": 630, "reflectance_percent": 20}, "interband_ε2": {"0.5 eV": 39, "0.75 eV": 41, "1 eV": 19, "1.25 eV": 6.8, "1.5 eV": 4.0, "2 eV": 3.9, "3 eV": 4.3, "5 eV": 8.2}, "colour_CIELAB": {"L*": 61, "a*": -8, "b*": -17, "C*": 19}, "sunlight_absorbed_by_an_opaque_piece_percent": 48, "daylight_through_a_10_nm_film_percent": 52, "absorption_of_a_small_sphere_in_water_um2_per_um3": {"400 to 700 nm": 23, "700 to 1350 nm": 17}, "mean_interband_ε2_from_800_to_2500_nm": 22}, "ground_state": {"method": "r²SCAN", "program": "dft", "energy_above_hull_meV_per_atom": 69, "magnetic_order": "none"}, "notes_on_the_results": {"notes": ["The mean ε₁ first rises through zero at 1.82 eV, but with an ε₂ of 3.6 that is too damped to count as a plasmon. With such a loss a zero counts only if its width is under a fifth of its energy, and this one's width is 0.42 eV. The lowest zero that is sharp, or has little loss, is the plasmon at 12.34 eV.", "Up to 8 eV, the mean ε₂ of the transitions between bands has local peaks of 12 at 2.6 eV and 9.6 at 4.7 eV. It is already over 1 at 0.3 eV, the lowest energy that is looked at, so no onset is given. A clear window, in which it stays under 1 just above the plasmon, is looked for only where the plasmon lies under 5 eV.", "Between 0.5 and 5 eV, a small sphere of it in water absorbs with its most prominent peak at 1.66 eV, where its cross-section for each volume is 48 μm² per μm³ and ε is −3.2 + 3.7i. By 5 eV that cross-section has risen further, to 59. The sphere's plasmon needs ε₁ near −3.5 and a small ε₂."]}, "run_times": {"this_property": ["r²SCAN single point with independent-particle optics (5 atoms, 9×9×9 k-mesh, 74 bands, k·p interpolation between the k-points): 34 s on 4 vCPUs (Intel Xeon)."]}}